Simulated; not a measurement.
{"formula": "V3Ge", "space_group": "Pm-3n", "property": "the elastic constants, and the bulk, shear and Young's moduli", "method": {"name": "small strains, starting from the crystal as relaxed in revPBE+D3", "program": "our DFT code", "run_in": "revPBE+D3", "as_run": ["Our DFT code strained the relaxed crystal, in revPBE+D3."], "in_general": "The cell is strained slightly along each independent direction, its atoms are relaxed, and the elastic constants are read from the stresses, in the ground state's own method and magnetic order. The moduli are Hill's means for a dense polycrystal at 0 K. They say how a perfect crystal gives at first, and nothing of when it yields or breaks. Our DFT code, VASP or ABINIT gives the forces and stresses, and our own scripts fit the constants to them. Outside our DFT code they also relax the atoms, and they correct VASP's stress for its cutoff."}, "notes": ["Our DFT code strained the relaxed crystal, in revPBE+D3."], "values": {"bulk_modulus_in_GPa": 210, "shear_modulus_in_GPa": 59, "Young's_modulus_in_GPa": 162}, "structure": {"cell": {"a": 4.663}, "sites": [["V", "6c", 0.25, 0, 0.5], ["Ge", "2a", 0, 0, 0]], "relaxed_in": "revPBE+D3", "starting_structure": "a measured one from the Crystallography Open Database"}, "notes_on_the_results": {"notes": ["Elastic constants in GPa (atoms relaxed under strains of about 2%): C₁₁ = 282, C₁₂ = 175, C₄₄ = 63.3.", "A polycrystal, by Hill's mean: bulk modulus 210 GPa, shear modulus 59.2 GPa, Young's modulus 162 GPa, Poisson's ratio 0.37."]}, "run_times": {"this_calculation": ["Our DFT code, revPBE+D3 relaxation in a fixed cell for the elastic constants, 2 runs (8 atoms, 15×15×15 k-mesh): 40 s (6 steps) and 53 s (5 steps) on 16 vCPUs (AMD EPYC)."]}}